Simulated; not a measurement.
{"formula": "La3Ni3Sb4", "space_group": "I-43d", "property": "Bader charges", "method": {"name": "r²SCAN, with Bader's analysis of the density", "program": "our DFT code", "known_error": "In our tests on over 100 crystals, our DFT code's and VASP's mean charges of an element differed by 0.01 e in the median, and by about 0.3 e at most, in perchlorates, where our DFT code's match a calculation with all the electrons."}, "notes": ["A Bader charge is not an oxidation state: in a salt it's usually smaller, and in an alloy it also counts how the atoms share the space.", "Our own script averages the atoms' charges, and gives any maximum of the density on a bond between two like atoms of a non-metal or metalloid to those atoms.", "Electrons between the atoms, as in an electride, count as an atom's unless the density has a maximum there.", "The values leave out spin–orbit coupling."], "structure": {"cell": {"a": 9.771}, "sites": [["La", "12a", 0.375, 0, 0.25], ["Ni", "12b", 0.875, 0, 0.25], ["Sb", "16c", 0.0735, 0.0735, 0.0735]], "relaxed_in": "r²SCAN", "starting_structure": "a calculated one from the Alexandria database"}, "values": {"mean_charges_e": {"La": 1.47, "Ni": -0.49, "Sb": -0.73}, "mean_basin_volumes_Å3": {"La": 21.7, "Ni": 16.1, "Sb": 30.0}}, "ground_state": {"method": "r²SCAN", "program": "our DFT code", "energy_above_hull_meV_per_atom": 77, "magnetic_order": "none"}, "run_times": {"this_property": ["Our DFT code, r²SCAN single point with Bader charges (20 atoms, 6×6×6 k-mesh): 80 s on 4 vCPUs (Intel Xeon)."]}}